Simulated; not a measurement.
{"formula": "Zr2InN0.5C0.5", "space_group": "P6_3/mmc", "property": "random alloy", "of": {"alloy": "Zr2InN1-xCx", "x": 0.5}, "method": {"name": "r²SCAN on a special quasirandom cell of 64 atoms, at 0 K and without the entropy of mixing", "program": "The DFT code, and icet 4.0 for the arrangement", "known_error": "We have no test on such alloys, and in our tests on eight alloys of two metals, the mixing energy missed the measured or fitted one by 17 meV per atom on average, and by 48 in Cu–Au."}, "notes": ["Neither end member was found to have moments, and the cell was calculated without spin.", "The distances are means over each shared site's 6 nearest atoms."], "values": {"mixing_energy_meV_per_atom": -17.3, "interaction_parameter_eV_per_shared_site": -0.277, "formation_energy_eV_per_atom": -1.045, "density_g_per_cm3": 7.18, "volume_Å3_per_atom": 17.93, "volume_above_vegards_law_percent": 0.0, "mean_nearest_neighbour_distances_Å": {"Zr–N": 2.28, "Zr–C": 2.29}}, "structure": {"cell": {"a": 3.342, "c": 14.835}, "sites": [["Zr", "4f", "1/3", "2/3", 0.5826], ["In", "2c", "1/3", "2/3", 0.25], [{"N": 0.5, "C": 0.5}, "2a", 0, 0, 0]], "relaxed_in": "r²SCAN", "starting_structure": "one between the relaxed Zr2InN and Zr2InC, both begun in the structure of Zr2InN, which is a calculated one from the Materials Project"}, "ground_state": {"method": "r²SCAN", "program": "dft", "energy_above_hull_meV_per_atom": 0}, "notes_on_the_results": {"notes": ["The mixing energy takes the end members on the cell's own k-points, and would be −17.5 meV per atom with them on their usual meshes. In our tests on small cells of metals, the k-points left errors of up to 4 meV per atom in the mixing energy.", "The structure is the supercell's average, in Zr2InN's symmetry, and the atoms lie up to 0.03 Å from its sites. A learned potential took the relaxation's first steps, and DFT finished it.", "The formation energy is relative to ω-Zr (lower in r²SCAN than its usual form), tetragonal In, N₂ molecules and graphite."]}, "run_times": {"this_property": ["r²SCAN single point, 5 runs (8 atoms): from 6 s (363 k-points, light settings) to 10 s (900 k-points) on 4 vCPUs (AMD EPYC), summing to 41 s.", "r²SCAN relaxation (8 atoms, 363 k-points, 6 steps): 11 s on 4 vCPUs (AMD EPYC).", "r²SCAN relaxation (8 atoms, 900 k-points, 5 steps): 8 s on 16 vCPUs (AMD EPYC).", "r²SCAN single point with band energies (8 atoms, 432 k-points, bands at 150 k-points): 12 s on 4 vCPUs (AMD EPYC).", "The learned potential PET-MAD, first guess at the structure, which DFT may not use (8 atoms): 11 s on 4 vCPUs (AMD EPYC).", "r²SCAN single point, 7 runs (8 atoms): from 11 s (98 k-points, spin-polarised) to 1.7 min (720 k-points) on 4 vCPUs (Intel Xeon), summing to 4.7 min.", "r²SCAN single point (64 atoms, 90 k-points): 5.5 min on 16 vCPUs (Intel Xeon).", "r²SCAN relaxation (8 atoms, 363 k-points, 5 steps): 21 s on 4 vCPUs (Intel Xeon).", "r²SCAN relaxation (64 atoms, 50 k-points, 5 steps): 6.0 min on 16 vCPUs (Intel Xeon).", "r²SCAN single point with band energies (8 atoms, 432 k-points, bands at 148 k-points): 23 s on 4 vCPUs (Intel Xeon).", "The learned potential PET-MAD, relaxations of the shaken end members, with the choice of their supercell (64 atoms): 44 s on 4 vCPUs (AMD EPYC).", "icet and the learned potential PET-MAD, search for a special quasirandom structure, and its relaxation to start DFT from (64 atoms): 30 s on 4 vCPUs (AMD EPYC).", "Together these used 3.6 vCPU-hours.", "Its runs, timed or not, include those on its pure end members."]}}